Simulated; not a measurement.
{"material": "amorphous Si₇₅H₂₀C₅ at 2.280 g/cm³", "family": "covalent amorphous films", "design": {"base": "Si", "second": "C", "second_percent": 5, "third": "H", "third_percent": 20, "fourth": null, "fourth_percent": 0, "packing": 101}, "nominal_atomic_percent": {"C": 5.0, "H": 20.0, "Si": 75.0}, "method": "One cell of this glass, which learned potentials quenched from the melt and DFT then relaxed. One cell's values scatter about the glass's. Springs hindered gas molecules from forming while it was hot, and where there is Si they also hinder any O from bonding to C or H. The density is an input. So fast a quench leaves far more dangling bonds than a real film has, and the composition may really crystallise or unmix. VASP then calculated the cells in r²SCAN+rVV10 at one k-point, without spin. A cell counts as relaxed if no force is over 0.15 eV/Å. A learned potential proposes how the ions follow a strain or a field, and directions in which it slides are pinned. That can leave one cell's modulus a fifth too high. The moduli are Voigt's averages, an upper bound. Neighbours are counted within 0.4 Å of the sum of their covalent radii but not across four-membered rings, and their means are over the atoms other than hydrogen. The mean bond length averages each kind of bond's median, and leaves out bonds to hydrogen. The formation energy is from the elements' crystals and molecules, whose runs had their own cutoff and k-meshes, with no correction. The electrons' responses are plain r²SCAN's. The spectrum is of independent electrons on a finer mesh, with the empty bands raised by HSE06's shift. The index is at 633 nm, from ε∞ in a finite field, with that spectrum's dispersion. A defect's absorption can pull a cell's index below √ε∞.", "check_against_measurements": {"summary": "Against measurements on deposited films, at their measured densities, this method's mean error, and its root-mean-square error in a change, were: Young's modulus 15% high and 31% (9 cases, and 4 with no value); index 31% high and 76% (10 cases, and 7 with no value); dielectric constant κ 4% low and 23% (13 cases, and 1 with no value). Over amorphous materials of all sorts, they were 1% high and 2% for 50 bond lengths, and 1% high and 13% for 53 coordination numbers. The index did no better than predicting no change. No formation energy or thermal conductivity was compared.", "properties": {"Young's modulus": {"bar": "missed, with an error in a change of 31%, against a bar of 22% and 143% for predicting no change", "least_change_taken_as_resolved": "37%"}, "dielectric constant κ": {"bar": "missed, with an error in a change of 23%, against a bar of 15% and 40% for predicting no change", "least_change_taken_as_resolved": "27%"}, "mean bond length": {"bar": "missed, with an error in a change of 2.7% among films, against a bar of 2% and 22% for predicting no change", "least_change_taken_as_resolved": "4%"}, "mean coordination number": {"bar": "missed, with an error in a change of 13% (15% among films), against a bar of 10% and 69% for predicting no change", "least_change_taken_as_resolved": "17%"}}, "failed": {"refractive index": "an error in a change of 76%, against a bar of 3.5% and 18% for predicting no change"}}, "caution": "Some of these results are doubtful; see the notes after them.", "atoms_in_the_cell": {"C": 6, "H": 24, "Si": 90}, "density_g_per_cm3": 2.28, "youngs_modulus_gpa": 106.678, "mean_coordination": 4.0, "mean_bond_length_angstrom": 2.324, "formation_energy_ev_per_atom": 0.212, "pressure_gpa": 2.666, "bulk_modulus_gpa": 71.375, "shear_modulus_gpa": 42.641, "failures": [], "structure_from_the_learned_potential": {"cubic_cell_side_angstrom": 12.41, "positions_angstrom": {"C": [[11.955, 0.831, 11.173], [6.4, 6.525, 7.321], [12.341, 4.607, 10.029], [12.193, 3.51, 0.767], [11.489, 5.748, 10.539], [12.112, 7.121, 10.352]], "H": [[12.159, 0.458, 12.178], [0.242, 2.533, 0.861], [11.133, 3.389, 0.569], [8.935, 6.195, 8.358], [12.163, 7.345, 9.284], [11.392, 1.76, 11.278], [0.45, 7.136, 5.677], [0.736, 7.153, 10.701], [9.271, 3.549, 2.745], [11.292, 5.571, 11.595], [1.368, 6.369, 8.57], [0.482, 1.065, 10.679], [11.867, 3.652, 10.258], [10.515, 5.72, 10.038], [0.927, 4.606, 10.479], [0.066, 4.668, 8.954], [3.789, 8.84, 1.288], [11.971, 6.026, 7.603], [11.042, 5.996, 1.227], [0.728, 5.947, 12.39], [4.833, 12.295, 8.391], [0.26, 4.034, 12.363], [12.336, 4.064, 1.693], [10.865, 1.608, 1.718]], "Si": [[5.021, 3.129, 0.259], [7.091, 0.451, 6.733], [2.833, 1.531, 10.526], [1.787, 0.096, 7.212], [8.401, 1.804, 11.79], [11.783, 8.732, 2.913], [10.135, 3.55, 7.069], [10.859, 12.068, 10.219], [7.464, 10.987, 10.207], [6.756, 0.49, 9.034], [4.347, 8.658, 10.431], [9.597, 6.055, 0.864], [3.493, 11.516, 5.871], [6.39, 5.306, 3.378], [2.578, 6.238, 4.31], [1.908, 9.544, 6.081], [0.438, 10.339, 4.319], [3.128, 7.45, 6.244], [5.732, 6.591, 0.354], [11.396, 10.092, 9.219], [11.007, 4.5, 5.164], [5.439, 3.845, 10.518], [8.315, 4.004, 8.45], [6.555, 4.539, 1.205], [9.123, 1.527, 6.327], [9.938, 0.444, 4.398], [11.274, 11.435, 5.617], [7.941, 10.005, 4.289], [11.657, 6.456, 6.226], [8.197, 7.216, 7.561], [1.304, 10.846, 0.834], [1.077, 10.365, 8.14], [10.094, 0.824, 8.416], [7.182, 3.899, 5.009], [8.428, 11.856, 2.994], [2.681, 9.352, 2.166], [3.647, 6.896, 11.773], [4.776, 2.898, 7.331], [6.506, 4.607, 7.113], [7.9, 10.693, 6.516], [2.111, 3.951, 4.854], [11.138, 8.586, 11.036], [8.561, 4.078, 0.101], [4.036, 5.579, 9.88], [3.594, 3.014, 3.373], [11.572, 1.291, 2.984], [2.645, 5.896, 8.014], [7.139, 7.013, 10.81], [6.131, 9.55, 7.551], [4.929, 1.891, 9.456], [5.587, 7.129, 9.026], [9.07, 11.964, 11.614], [4.832, 11.711, 0.031], [10.111, 10.127, 7.215], [9.473, 10.843, 1.15], [4.32, 6.038, 2.721], [2.883, 10.229, 9.593], [9.936, 7.992, 6.194], [2.888, 1.022, 2.368], [7.796, 9.266, 0.698], [11.593, 9.716, 0.754], [11.82, 2.221, 7.972], [5.058, 1.106, 5.795], [9.069, 7.808, 11.801], [5.781, 2.351, 3.976], [5.913, 8.841, 4.108], [1.903, 6.248, 0.81], [7.677, 8.858, 9.162], [9.107, 4.521, 3.871], [0.018, 1.032, 6.078], [6.0, 9.917, 11.636], [1.367, 7.473, 2.724], [3.113, 4.354, 1.448], [2.615, 3.736, 7.147], [4.366, 10.95, 7.944], [6.627, 0.814, 2.45], [9.631, 8.377, 3.94], [2.823, 2.315, 0.357], [1.671, 2.066, 8.527], [0.095, 2.816, 4.487], [8.56, 6.594, 2.874], [4.696, 11.956, 2.327], [6.29, 1.196, 0.183], [5.464, 7.764, 6.201], [8.428, 1.973, 9.495], [6.608, 7.815, 2.134], [4.094, 10.327, 3.834], [2.709, 11.724, 11.4], [7.618, 4.777, 10.501], [0.951, 12.16, 2.763]]}}, "structure_relaxed_by_dft": {"cubic_cell_side_angstrom": 12.41, "positions_angstrom": {"C": [[11.936, 0.79, 11.159], [6.416, 6.544, 7.28], [0.033, 4.585, 10.082], [12.156, 3.488, 0.717], [11.523, 5.691, 10.551], [12.118, 7.077, 10.363]], "H": [[12.098, 0.405, 12.171], [0.182, 2.493, 0.748], [11.107, 3.403, 0.43], [8.965, 6.182, 8.327], [12.179, 7.293, 9.29], [11.371, 1.725, 11.245], [0.529, 7.036, 5.873], [0.743, 7.125, 10.723], [9.261, 3.538, 2.746], [11.286, 5.518, 11.603], [1.377, 6.411, 8.556], [0.485, 1.016, 10.696], [12.02, 3.603, 10.309], [10.566, 5.63, 10.011], [1.017, 4.647, 10.564], [0.197, 4.647, 9.007], [3.818, 8.849, 1.3], [11.818, 5.962, 7.689], [11.038, 5.998, 1.256], [0.629, 6.025, 0.059], [4.783, 12.322, 8.394], [0.289, 4.084, 12.409], [12.223, 3.949, 1.703], [10.883, 1.591, 1.704]], "Si": [[5.051, 3.081, 0.226], [7.073, 0.475, 6.706], [2.844, 1.593, 10.566], [1.826, 0.092, 7.24], [8.431, 1.806, 11.76], [11.754, 8.757, 2.894], [10.168, 3.548, 7.053], [10.848, 12.037, 10.176], [7.388, 10.98, 10.215], [6.736, 0.496, 9.016], [4.297, 8.657, 10.443], [9.594, 6.053, 0.878], [3.447, 11.442, 5.879], [6.243, 5.194, 3.405], [2.556, 6.257, 4.343], [1.874, 9.537, 6.101], [0.419, 10.326, 4.33], [3.132, 7.486, 6.246], [5.704, 6.618, 0.33], [11.367, 10.057, 9.204], [11.015, 4.508, 5.13], [5.453, 3.836, 10.491], [8.32, 3.986, 8.405], [6.488, 4.555, 1.186], [9.116, 1.533, 6.322], [9.952, 0.486, 4.394], [11.272, 11.47, 5.615], [7.959, 10.032, 4.267], [11.65, 6.422, 6.289], [8.215, 7.206, 7.539], [1.34, 10.843, 0.823], [1.046, 10.35, 8.154], [10.108, 0.844, 8.389], [7.189, 3.88, 5.018], [8.464, 11.881, 2.978], [2.719, 9.365, 2.19], [3.598, 6.88, 11.781], [4.768, 2.904, 7.291], [6.491, 4.613, 7.108], [7.907, 10.714, 6.498], [2.113, 3.969, 4.857], [11.138, 8.555, 11.017], [8.523, 4.083, 0.116], [4.104, 5.609, 9.868], [3.59, 2.979, 3.411], [11.605, 1.295, 2.972], [2.672, 5.95, 8.024], [7.142, 6.968, 10.808], [6.116, 9.592, 7.536], [4.911, 1.895, 9.417], [5.601, 7.189, 8.991], [9.055, 11.953, 11.571], [4.862, 11.733, 0.018], [10.119, 10.122, 7.18], [9.495, 10.866, 1.118], [4.308, 6.175, 2.789], [2.851, 10.248, 9.612], [9.941, 7.985, 6.148], [2.897, 1.021, 2.382], [7.824, 9.27, 0.721], [11.609, 9.733, 0.715], [11.855, 2.223, 7.954], [5.006, 1.072, 5.784], [9.063, 7.81, 11.803], [5.802, 2.32, 3.987], [5.93, 8.877, 4.089], [1.848, 6.264, 0.848], [7.694, 8.876, 9.126], [9.092, 4.536, 3.857], [0.073, 1.03, 6.078], [5.967, 9.884, 11.672], [1.355, 7.518, 2.764], [3.084, 4.431, 1.597], [2.614, 3.772, 7.157], [4.33, 10.967, 7.953], [6.672, 0.841, 2.419], [9.611, 8.371, 3.889], [2.819, 2.436, 0.407], [1.695, 2.09, 8.552], [0.115, 2.811, 4.474], [8.513, 6.58, 2.865], [4.727, 11.988, 2.311], [6.339, 1.183, 0.152], [5.468, 7.797, 6.164], [8.425, 1.957, 9.478], [6.559, 7.827, 2.125], [4.13, 10.381, 3.828], [2.726, 11.771, 11.398], [7.647, 4.744, 10.461], [0.967, 12.132, 2.763]]}}, "notes_on_the_results": {"known_limit": "A later test found that the cells of amorphous Si₇₅H₂₀C₅ at 2.280 g/cm³ (a packing of 101) have partly unmixed. On average, Si is 94% of the atoms in a cell's richer half and 59% in the other, where a random mix would give about 82% and 68%. The means over the cells may therefore depend on their size, and needn't be a uniform film's. "}, "run_times": ["melt and quenches on learned NEPs in LAMMPS, and an anneal on PET-MAD-S 1.6, 6 runs (119 to 120 atoms): 3,176 to 5,614 s each on 4 vCPUs (AMD EPYC, Intel Xeon).", "r²SCAN+rVV10 relaxation in VASP, 6 runs (119 to 120 atoms): 429 to 1,180 s each on 16 vCPUs (AMD EPYC, Intel Xeon).", "r²SCAN response to a field in VASP, with no result, 3 runs: 106 to 3,780 s each on 16 vCPUs (AMD EPYC, Intel Xeon).", "r²SCAN+rVV10 elastic constants in VASP, 6 runs (119 to 120 atoms): 834 to 2,376 s each on 16 vCPUs (AMD EPYC).", "HSE06 levels in VASP, 4 runs (119 to 120 atoms): 123 to 148 s each on 16 vCPUs (AMD EPYC, Intel Xeon).", "r²SCAN optical spectrum in VASP, 4 runs (119 to 120 atoms): 680 to 1,256 s each on 16 vCPUs (AMD EPYC, Intel Xeon).", "r²SCAN response to a field in VASP (120 atoms): 1,167 s on 16 vCPUs (Intel Xeon).", "r²SCAN+rVV10 force constants in VASP (120 atoms): 978 s on 16 vCPUs (AMD EPYC)."]}